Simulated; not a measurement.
{"formula": "NiWO4", "space_group": "P2/c", "property": "the band gap in LAK, TASK, mTASK or HLE17, semilocal stand-ins for a hybrid", "method": {"name": "a meta-GGA made for gaps, starting from the crystal as relaxed in r²SCAN+U (U = 2.4 eV on Ni and 3 eV on W)", "program": "VASP 6.6.1", "settings": {"functional": "mTASK"}, "run_in": "mTASK", "in_general": "Each meta-GGA is self-consistent on the ground state's structure and magnetic order, without spin–orbit coupling. In our tests against measured gaps, mean errors for s–p semiconductors and wide-gap insulators were: TASK +0.1 and −0.5 eV, mTASK +0.4 and +0.5, LAK −0.2 and −2.4, HLE17 −0.3 and −1.7, and r²SCAN −0.6 and −2.5. All were low for oxides with empty d shells, and TASK averaged −0.7 in oxides and fluorides. VASP gives the levels, and our own scripts find the band edges. Any check in GPAW calls Libxc through a wrapper of our own for LAK and HLE17, and makes some of its PAW files afresh."}, "values": {"band_gap_in_mTASK_in_eV": 2.62, "excess_of_the_least_direct_gap_over_the_band_gap_in_mTASK_in_eV": 0.1}, "structure": {"cell": {"a": 4.611, "b": 5.674, "c": 4.918, "beta": 89.97}, "sites": [["Ni", "2e", 0, 0.1581, 0.25], ["W", "2f", 0.5, 0.6799, 0.25], ["O", "4g", 0.2421, 0.1227, 0.5967], ["O", "4g", 0.2809, 0.392, 0.068]], "relaxed_in": "r²SCAN+U (U = 2.4 eV on Ni and 3 eV on W)", "starting_structure": "a measured one from the Crystallography Open Database"}, "notes_on_the_results": {"notes": ["Band gap in mTASK, by VASP, on the structure and in the magnetic order that r²SCAN+U gave: 2.62 eV, indirect. The least direct gap is 2.73 eV. That is in the zone of the magnetic cell, which is twice as large as the crystal's primitive cell and folds its bands.", "Band gap in r²SCAN+U itself, by our DFT code in the ground state: 3.14 eV, indirect.", "Moments within atomic spheres in mTASK: Ni 1.73 μB (r²SCAN+U has 1.70)."]}, "run_times": {"this_calculation": ["VASP, mTASK ground state and band-edge search, including its r²SCAN start (24 atoms, 36 k-points, spin-polarised): 70 min on 16 vCPUs (AMD EPYC)."]}}